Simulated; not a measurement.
{"formula": "Cs2AgAl3F12", "space_group": "R-3m", "property": "spin–orbit splittings at the band edges", "method": {"name": "r²SCAN with spin–orbit coupling", "program": "dft", "known_error": "In our tests on 11 semiconductors with no atom heavier than tellurium, r²SCAN's split-off energies were typically 5% under the measured ones (in Carrier and Wei, arXiv:cond-mat/0403409), while its gaps are usually too narrow, and its spin splittings have had only one test against measurement (Sakano et al., arXiv:1205.3005)."}, "notes": ["The bands, and so the gap, were made self-consistent with spin–orbit coupling, with no atom moved.", "The crystal has an inversion, which with time reversal keeps every level twofold, so no band's spins are split.", "Coordinates of k are in the reciprocal axes of the conventional cell.", "The remaining notes are on the crystal's structure and ground state.", "r²SCAN puts Cu's and Ag's filled d levels too high, so such a compound's gap is typically 1 to 2 eV too narrow, and can close."], "values": {"r²SCAN_gap_without_the_coupling_eV": 4.27, "r²SCAN_gap_with_the_coupling_eV": 4.2, "valence_top_at": "zone-boundary point k = (0, 0, 1.5)", "conduction_bottom_at": "Γ", "valence_spin_splitting_meV": 0, "valence_spin_splitting_coefficient_α_eV_Å": 0, "conduction_spin_splitting_meV": 0, "conduction_spin_splitting_coefficient_α_eV_Å": 0}, "structure": {"cell": {"a": 7.039, "c": 18.521}, "sites": [["Cs", "6c", 0, 0, 0.382], ["Ag", "3a", 0, 0, 0], ["Al", "9d", 0.5, 0, 0.5], ["F", "18h", 0.1248, 0.8752, 0.1648], ["F", "18h", 0.1632, 0.8368, 0.7382]], "relaxed_in": "r²SCAN", "starting_structure": "a calculated one from the Alexandria database"}, "ground_state": {"method": "r²SCAN", "program": "dft", "energy_above_hull_meV_per_atom": 0, "magnetic_order": "none"}, "notes_on_the_results": {"notes": ["Without the coupling, neither edge is a threefold level that lies clear of the other bands, so no split-off energy is given."]}, "run_times": {"this_property": ["r²SCAN+SOC single point with band energies (18 atoms, 50 k-points, with a search for the band edges over many further k-points): 13 s on 16 vCPUs (AMD EPYC)."]}}